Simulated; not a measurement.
{"property": "capture of carriers at a defect's level", "host": "wurtzite AlN", "formula": "AlN", "space_group": "P6_3mc", "defect": "an interstitial Al", "symbol": "Al_i", "level": "(0/-1)", "method": "Every value is calculated by DFT, and not measured, in our plane-wave PAW DFT code. Each is under its method's name: the screened hybrid HSE06; DD-r²SCAN, which is r²SCAN with a share of 1/ε∞ = 0.236 of unscreened exact exchange; the middle-range hybrid HISS; or plain r²SCAN, whose gap is too narrow. The cell has 160 sites, on r²SCAN's lattice, with one mean-value k-point and smooth cutoffs centred on 480 eV (HSE06 and HISS) and 510 eV (DD-r²SCAN and r²SCAN). Each charge's start came from a search of many sites, shapes and spins in r²SCAN and HSE06. HSE06 relaxed those starts. To find two states that a downhill path joins, one charge's structure is then given the other charge and relaxed. Each method relaxed both states at those spins, and followed each along the line through the minima, with closed shells kept unpolarised. Lower electronic states were searched for at both minima's structures, and not at the other points. The points take a looser SCF tolerance than the default, which moved a test's energy by under 0.2 meV. Where the carrier leaves its orbital on the defect, the difference of the two curves is extended as a straight line. Levels have Kumagai and Oba's correction (Phys. Rev. B 89, 195205), and count from that method's own band edges. The ions beyond the cell are added, as a second vibration that a point charge displaces, to the relaxation energies, Huang–Rhys factors, light, barriers and cross-sections. Cross-sections follow Alkauskas, Yan and Van de Walle (Phys. Rev. B 90, 075202), on each method's anharmonic curves. All take HSE06's electron–phonon coupling with the bands within 26 meV of the edge, uncorrected for the cell's charge, and a point charge's Sommerfeld factor at HSE06's harmonic mean mass. That analysis is by our own code. There is no spin–orbit coupling, dispersion term, vibrational entropy or narrowing of the gap by vibrations.", "lab_check": {"result": "This kind missed most of the marks that were set before it was compared with measurements. Only its levels passed. The figures are HSE06's, mostly for Si, Ge and GaN, and no gate oxide or silicon nitride was checked.", "levels": "Passed in HSE06 and DD-r²SCAN, and missed in the other two. 55 of 57 were found, and missed by 0.13 eV on average (10% of the gap), and by up to 0.67. DD-r²SCAN's missed by 0.13, HISS's by 0.18 and r²SCAN's by 0.28. Differences within a host missed by 0.14 eV, which is 90% of their mean size, though those over 0.2 eV had the right sign in 93% of pairs. The only three in oxides (Ga₂O₃ and ZnO) were all about 0.4 eV too shallow (34 to 71% of their depth). HSE06's gaps of GaN and AlN are 8% too narrow, and the other hybrids' 5 to 16% too wide. Oxides' gaps may be further off.", "relaxation_energies": "Missed. 20 were too large by 0.17 eV on average (53% of the measured mean), as an offset and not a factor, and the other hybrids' were larger still. In GaN about 0.07 eV of that comes from how the measured ones are defined. Changes within a host were good to 28%, and those over 0.1 eV had the right sign in 96% of pairs. Ten phonon energies were 37% too low, largely as they leave out the ions beyond the cell.", "light": "Missed. All 16 energies were too low, by 0.45 eV on average (17%; DD-r²SCAN's missed by 12% and HISS's by 11%) and by up to 1.3 in ZnO, though changes over 0.2 eV within a host all had the right sign. Ten widths in GaN were within 11% on average, but their order was unreliable.", "cross_sections": "Missed badly. 30 of 44 got a value. The 16 that release under three times their relaxation energy were off by a median factor of 10, and by up to 10⁵. The other 14 were off by a median factor of about 6,000, and by up to 10¹⁰ or more, nearly all too low, as were all 7 at attractive centres.", "barriers": "Missed. The cross-sections' own had a value for only 11, which missed by 0.02 eV on average, or as much as their size. Of the 16 classical barriers on the curves, 8 were under 0.1 eV, and the rest were 0.12 to 2.3 eV. So a high barrier or a small cross-section here doesn't show that the real capture is slow."}, "known_error": "A random sample, of 69 levels of 25 defects, was repeated in HSE06 in a cell about twice as large, at one k-point. In gaps over 2 eV the levels moved by 0.3% of the gap on average, the relaxation energies by 1.5% of their mean and the barriers by 5% of theirs. In narrower gaps those were 1.3%, 7% and 27%, the last mostly in a few cases. Cross-sections typically moved under twofold, but at worst by over 10⁵ (in Ge). By the later, fuller set of those repeats, about one in nine distances between the minima, and one in seven Huang–Rhys factors, moved by 10% or more. Searching 26 crossings in all coordinates changed their barriers by about 20% of their mean, and lowered 5 by over 0.1 eV. In a small cell, VASP's HSE06 repeated 172 sums of the two relaxation energies to 0.3% of their mean in the wider gaps, and to 0.5% in the narrower. In one more it ended in another electronic state, and was 55% higher. A barrier that rests on an extended curve is rough. Searching 47 defects again, with three times the random moves, found a state that was over 0.1 eV lower at 5 of their 154 stable charges (3%), all in oxides.", "definitions": "Q is the mass-weighted distance along the straight line from the higher charge's minimum (x = 0) to the lower's (x = 1). A charge's relaxation energy is its energy at the other's structure above its own minimum. Its phonon energy is from the cell's curvature along Q about that minimum, and its Huang–Rhys factor counts the phonons in its relaxation. A barrier on the curves is the least classical energy at which the two states meet, with the carrier at its band's edge. Tunnelling or a crossing off the line can make a real activation energy far lower, and a repulsive centre's field adds to it. Marcus's is (released − λ)²/4λ, for the mean relaxation energy λ, where the two are within twofold. A capture is inverted if it releases more than the final charge's relaxation energy. Light's energies are vertical ones, between the level and that band's edge. They're given where they lie in the gap and both charges keep the carrier on the defect, and don't show that it glows. A width is at half height, for a Gaussian. It takes one vibration along the line for all those in the cell, and so is narrower than they would give wherever soft and stiff ones both take part. A cross-section is for direct capture by many phonons alone, into one final structure, and is the coefficient over √(3kT/m), with the density-of-states mass. It leaves out capture through excited or hydrogen-like states, other vibrations, Auger capture and light, so a real one can be far larger. The carrier is taken to be in its band, though many oxides trap holes by themselves. A host's atom between the sites, with an empty site beside it, has sometimes just swung aside by about 1 Å, with its bonds whole. A small v is a vacancy.", "notes_with_values_in_HSE06_unless_they_name_another_method": ["Some of these results are doubtful; see the notes after them."], "band_gap_eV": {"HSE06": 5.59, "DD-r²SCAN": 6.65, "HISS": 6.62, "r²SCAN": 4.91}, "level_above_valence_band_eV": {"HSE06": 4.89, "DD-r²SCAN": 5.64, "HISS": 5.62, "r²SCAN": 4.46}, "distance_between_the_minima_u½Å": {"HSE06": 4.1, "DD-r²SCAN": 4.82, "HISS": 5.71, "r²SCAN": 4.78}, "longest_move_of_an_atom_Å": {"HSE06": 0.43, "DD-r²SCAN": 0.47, "HISS": 0.57, "r²SCAN": 0.47}, "part_of_each_relaxation_energy_from_ions_beyond_the_cell_eV": 0.2, "states": [{"charge": 0, "net_spin_μB": 1, "structure_in_HSE06": "One Al lies between the sites, with 3 N at 1.82 to 2.22 Å and 4 Al at 2.21 to 2.56 Å. Of the host's other atoms, these have drawn together: N–Al from 3.08 to 2.23 Å and N–Al from 3.08 to 2.15 Å. Of the host's other atoms, these have drawn apart: Al–N from 1.90 to 3.54 Å.", "relaxation_energy_eV": {"HSE06": 0.94, "DD-r²SCAN": 1.08, "HISS": 1.17, "r²SCAN": 0.99}, "phonon_energy_meV": {"HSE06": 24, "DD-r²SCAN": 26, "HISS": 29, "r²SCAN": 25}, "Huang_Rhys_factor": {"HSE06": 33.0, "DD-r²SCAN": 35.0, "HISS": 35.0, "r²SCAN": 33.0}}, {"charge": -1, "net_spin_μB": 0, "structure_in_HSE06": "One Al lies between the sites, with 1 N at 1.80 Å and 5 Al at 2.18 to 2.60 Å. Of the host's other atoms, these have drawn together: Al–Al from 3.07 to 2.52 Å, N–Al from 3.08 to 2.10 Å and N–Al from 3.08 to 2.07 Å. Of the host's other atoms, these have drawn apart: Al–N from 1.90 to 3.76 Å.", "relaxation_energy_eV": {"HSE06": 0.89, "DD-r²SCAN": 0.96, "HISS": 0.97, "r²SCAN": 0.89}, "phonon_energy_meV": {"HSE06": 23, "DD-r²SCAN": 27, "HISS": 29, "r²SCAN": 26}, "Huang_Rhys_factor": {"HSE06": 32.0, "DD-r²SCAN": 30.0, "HISS": 29.0, "r²SCAN": 28.0}}], "electron_capture": {"reaction": "Al_i(0) + e⁻ → Al_i(-1)", "centre": "neutral", "energy_released_eV": {"HSE06": 0.71, "DD-r²SCAN": 1.01, "HISS": 0.99, "r²SCAN": 0.45}, "barrier_on_the_curves_eV": {"HSE06": 0.01, "DD-r²SCAN": 0.0, "HISS": 0.0, "r²SCAN": 0.09}, "Marcus's_barrier_eV": {"HSE06": 0.01, "DD-r²SCAN": 0.0, "HISS": 0.0, "r²SCAN": 0.06}, "absorbed_light_that_frees_the_carrier_eV": {"HSE06": 1.65, "DD-r²SCAN": 2.09, "HISS": 2.17, "r²SCAN": 1.43}, "direct_multiphonon_cross_section_at_300_K_cm²": {"HSE06": 2.2e-16}, "in_HSE06": {"coupling_eV_per_u½Å": 0.0037, "coupling_taken_at": "Al_i(-1)", "Sommerfeld_factor_at_300_K": 1.0, "coefficient_at_300_K_cm³_per_s": 4.7e-09, "cross_section_cm²": {"150 K": 3.4e-16, "450 K": 1.6e-16}, "its_activation_energy_near_300_K_eV": -0.02}}, "hole_capture": {"reaction": "Al_i(-1) + h⁺ → Al_i(0)", "centre": "attractive", "energy_released_eV": {"HSE06": 4.89, "DD-r²SCAN": 5.64, "HISS": 5.62, "r²SCAN": 4.46}, "barrier_on_the_curves_eV": {"HSE06": "over 2.5", "DD-r²SCAN": "over 2.5", "HISS": "over 2.5", "r²SCAN": "over 2.5"}, "Marcus's_barrier_eV": {"HSE06": "over 2.5", "DD-r²SCAN": "over 2.5", "HISS": "over 2.5", "r²SCAN": "over 2.5"}, "emitted_light_eV": {"HSE06": 3.94, "DD-r²SCAN": 4.56, "HISS": 4.45, "r²SCAN": 3.47}, "its_width_at_0_K_eV": {"HSE06": 0.43, "DD-r²SCAN": 0.41, "HISS": 0.39, "r²SCAN": 0.4}, "absorbed_light_that_frees_the_carrier_eV": {"DD-r²SCAN": 6.6, "HISS": 6.59}, "doubts_on_the_cross_section": "In HSE06 the capture releases over three times its relaxation energy, where one vibration gives far too little, and other routes usually take over. An attractive centre often captures much faster through its hydrogen-like states.", "direct_multiphonon_cross_section_at_300_K_cm²": {"HSE06": "under 1e-24"}, "in_HSE06": {"coupling_eV_per_u½Å": 0.0056, "coupling_taken_at": "Al_i(0)", "Sommerfeld_factor_at_300_K": 16.0}}, "agreement_between_methods": {"the_level_lies": {"in the gap's upper half": "HSE06, DD-r²SCAN, HISS and r²SCAN"}, "the_lower_barrier_on_the_curves_is": {"the electron's": "HSE06, DD-r²SCAN, HISS and r²SCAN"}, "the_electron's_capture_is": {"not inverted": "HSE06 and r²SCAN", "inverted": "DD-r²SCAN and HISS"}, "the_hole's_capture_is": {"inverted": "HSE06, DD-r²SCAN, HISS and r²SCAN"}, "range_of_λ_among_the_hybrids_as_percent_of_its_mean": 15}, "atoms_in_HSE06": {"orbital_that_takes_the_carrier": "By Löwdin's projections at x = 0.5 and one k-point, which can make like atoms differ, it has 39% on Al1 (mostly p), 8% on Al5 (mostly p) and 7% on Al2 (mostly p), and 3% on the half of the atoms that is furthest from the defect.", "bonds_and_near_distances_that_change_most_Å_from_0_to_-1": ["N3–Al1 2.222 → 2.843", "N2–Al1 2.145 → 2.443", "N6–Al4 1.858 → 1.995", "Al5–Al1 2.729 → 2.595", "N5–Al2 2.235 → 2.103", "Al3–Al1 2.350 → 2.479"], "columns": "atom | place at x = 0, in Å from the defect's middle | move to x = 1, in Å | moments at x = 0 and 1, in μB", "nearest_atoms": ["Al1 | 0.00 0.00 0.00 | 0.05 -0.43 -0.04 | 0.25 0.00", "N1 | 0.50 -0.58 1.65 | -0.08 -0.09 0.06 | 0.03 0.00", "N2 | 0.55 1.10 -1.76 | 0.07 -0.03 -0.12 | 0.04 0.00", "Al2 | 0.58 -1.04 -1.86 | 0.21 0.11 -0.16 | 0.08 0.00", "N3 | -0.89 1.86 0.83 | -0.13 0.15 0.13 | 0.03 0.00", "Al3 | 0.66 1.29 1.85 | -0.14 -0.05 -0.12 | 0.01 0.00", "Al4 | -1.05 1.95 -1.17 | 0.07 -0.20 0.16 | 0.06 0.00", "Al5 | -2.40 -0.76 -1.06 | 0.05 0.06 0.06 | 0.10 0.00", "N4 | -2.58 -0.80 0.90 | -0.06 0.01 0.07 | 0.05 0.00", "N5 | 0.57 -0.80 -4.08 | 0.05 0.00 -0.03 | 0.00 0.00", "N6 | -1.01 3.73 -1.67 | 0.01 -0.09 0.04 | 0.00 0.00"]}, "curves_in_HSE06": {"columns": "x | Q in u½Å | the cell's energy in eV above its own minimum, of Al_i(0) | of Al_i(-1). Brackets mark a point that the curve leaves out, as one charge's electrons are changing their state there or before it, and a dash one that wasn't obtained.", "points": ["-1.03 | -4.20 | 2.684 | (4.078)", "-0.83 | -3.39 | 1.464 | (2.787)", "-0.61 | -2.49 | 0.653 | 1.885", "-0.40 | -1.62 | 0.235 | 1.329", "0.00 | 0.00 | 0.000 | 0.693", "0.25 | 1.03 | 0.060 | 0.427", "0.50 | 2.05 | 0.211 | 0.214", "0.75 | 3.08 | 0.437 | 0.060", "1.00 | 4.10 | 0.745 | 0.000", "1.39 | 5.71 | 1.452 | 0.191", "1.68 | 6.90 | 2.210 | 0.629", "1.99 | 8.14 | 3.293 | 1.423", "2.29 | 9.39 | 4.741 | 2.619"]}, "host_crystal": {"primitive_cell_Å": ["3.1071 0.0000 0.0000", "-1.5536 2.6908 0.0000", "0.0000 0.0000 4.9789"], "supercell_matrix": [[-4, 0, 0], [1, -2, 2], [2, 5, 0]], "nearest_image_Å": 12.4, "means_over_directions_in_r²SCAN": {"optical_permittivity": 4.24, "static_permittivity": 8.23, "mean_longitudinal_optical_phonon_meV": 113}, "masses_of_one_band_and_valley_in_HSE06": {"electron": {"density_of_states": 0.3, "harmonic_mean": 0.3}, "hole": {"density_of_states": 1.6, "harmonic_mean": 0.64}}}, "notes_on_the_results": {"notes_with_values_in_HSE06_unless_they_name_another_method": ["This Al_i(0) lies 0.20 eV above the lowest that was found at that charge, and so is metastable. The level between the two charges' lowest states is at 5.09 eV from the valence band's edge.", "In DD-r²SCAN, HISS and r²SCAN an atom ended over 0.25 Å from its start, so the values are for another structure than HSE06's."]}, "run_times": ["HSE06 relaxation and search for lower electronic states in our DFT code, 4 runs (161 atoms): 17 to 32 s each on one H100.", "HSE06 in our DFT code: both charges' relaxations, the points of both curves, and the searches for lower electronic states (161 atoms): 105 s on one H100.", "HSE06 relaxation of the perfect supercell, and band edges in the primitive cell, in our DFT code (160 atoms): 16 s on one H200.", "HSE06 electron–phonon couplings with the band edges in our DFT code (161 atoms): 74 s on one H100.", "DD-r²SCAN in our DFT code: both charges' relaxations, the points of both curves, and the searches for lower electronic states (161 atoms): 175 s on one H100.", "DD-r²SCAN relaxation of the perfect supercell, and band edges in the primitive cell, in our DFT code (160 atoms): 17 s on one H200.", "HISS in our DFT code: both charges' relaxations, the points of both curves, and the searches for lower electronic states (161 atoms): 165 s on one H100.", "HISS relaxation of the perfect supercell, and band edges in the primitive cell, in our DFT code (160 atoms): 34 s on one H200.", "r²SCAN in our DFT code: both charges' relaxations, the points of both curves, and the searches for lower electronic states (161 atoms): 587 s on 32 vCPUs (AMD EPYC 9755).", "r²SCAN relaxation of the perfect supercell, and band edges in the primitive cell, in our DFT code (160 atoms): 12 s on one H200."]}